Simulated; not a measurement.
{"formula": "K3SbS4", "space_group": "Cmc2_1", "property": "the optical frequencies, with the atoms that move in each", "method": {"name": "lattice dynamics at Γ, starting from the crystal as relaxed in rVV10", "program": "VASP 6.6.1", "run_in": "rVV10", "as_run": ["VASP calculated the vibrations at Γ from displacements in rVV10, for the relaxed crystal."], "in_general": "The harmonic frequencies at the zone centre of the primitive cell are calculated in the ground state's own method and magnetic order, for a metal or an insulator. They leave out the longitudinal shift, anharmonicity and the rest of the zone, so they can't show that a crystal is stable. Against 15 or more crystals' measurements, r²SCAN's and HSE06's highest frequency was typically 2 or 3% off, more if soft. Our DFT code gives the force constants, or VASP the forces on displaced atoms, from which our own scripts take them. The scripts impose the crystal's symmetry and the acoustic sum rule, and find the modes."}, "notes": ["VASP calculated the vibrations at Γ from displacements in rVV10, for the relaxed crystal."], "structure": {"cell": {"a": 10.622, "b": 11.254, "c": 7.669}, "sites": [["K", "4a", 0, 0.204, 0], ["K", "8b", 0.2244, 0.471, 0.009], ["Sb", "4a", 0, 0.2548, 0.5008], ["S", "4a", 0, 0.0671, 0.352], ["S", "4a", 0, 0.4134, 0.2921], ["S", "8b", 0.1834, 0.2699, 0.68]], "relaxed_in": "rVV10", "starting_structure": "a measured one from the Crystallography Open Database"}, "values": {"lowest_optical_vibration_at_Γ_in_cm⁻¹": 23, "highest_vibration_at_Γ_without_the_longitudinal_shift_in_cm⁻¹": 348}, "notes_on_the_results": {"notes": ["Optical vibrations at Γ in cm⁻¹, each with the element that has the largest share of its kinetic energy: 23 (75% K), 52 (62% K), 54 (79% K), 59 (45% Sb), 62 (46% Sb), 62 (37% K), 66 (81% K), 83 (55% K), 83 (77% K), 84 (69% K), 85 (54% K), 93 (57% K), 106 (83% K), 116 (83% K), 116 (86% K), 130 (45% K), 130 (46% K), 131 (82% S), 135 (61% K), 140 (56% S), 143 (60% S), 148 (56% S), 149 (84% K), 150 (79% K), 153 (79% K), 153 (57% S), 156 (52% S), 173 (92% S), 173 (96% S), 174 (99% S), 175 (91% S), 191 (68% S), 191 (84% S), 191 (69% S), 192 (73% S), 195 (73% S), 196 (77% S), 322 (98% S), 322 (98% S), 333 (78% S), 337 (77% S), 340 (76% S), 341 (73% S), 345 (73% S), 348 (72% S). In a polar crystal these are the transverse frequencies.", "Each element's frequency in cm⁻¹, if one of its atoms moved in every primitive cell, all in step, with the other atoms held, as a root mean square over sites and directions: K 118, Sb 191 and S 216. The root mean square of all the frequencies at Γ, with the three acoustic ones as zero, is 182 cm⁻¹."]}, "run_times": {"this_calculation": ["VASP, rVV10 forces in one displaced cell for Γ phonons, 28 runs (16 atoms, 32 k-points): 4.2 to 14 min each on 16 vCPUs, summing to 3.5 h."]}}